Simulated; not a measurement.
{"formula": "Sr2In17", "space_group": "R-3m", "property": "orbital make-up of the electronic states", "method": {"name": "r²SCAN, with Löwdin's projections of the states", "program": "our DFT code", "known_error": "In our tests on 61 crystals, our DFT code and VASP agreed within 0.05 eV on a centre and 1 point on a share nine times in ten, but another choice of orbitals often changes a share by 10 to 60% of itself, and typically moves a centre by 0.1 eV, or by 0.3 for an early metal's d and 0.7 for a metal's p."}, "notes": ["Our DFT code projects the states on free atoms' orbitals, made orthogonal by Löwdin's method, and our own script averages over energy, so counts and shares are approximate.", "A shell's centre is the mean energy of the middle 80% of its filled states, over all its element's atoms, and its marks are the means around their 10% and 90% points. Its count includes its share of the bonds, so a formally empty shell has one too.", "Energies are from the Fermi level, and states are counted down to −17 eV. A shell may have gaps between its marks, so its centre is a mean and needn't be a level. Weight in a distant band can pull a mark far out, and the centre too.", "Densities of states are of both spins, and are converged to about 5%, except beside narrow peaks and in dips. Those at the Fermi level are averaged over about 0.1 eV, so beside a steep edge they take in its tail.", "The rest of the states lies in shells that aren't named, such as most elements' outer s, or in no orbital, as between the atoms. Most metals' empty p shells aren't projected on, so their neighbours' counts and shares take in part of that weight.", "The empty d shell of Sr is projected on for the shares, and not for the counts.", "The d shell of Sr is wide enough to take in part of the neighbours' states, so its weight at the Fermi level can be too high.", "These states are calculated without spin–orbit coupling, which would split In 5p."], "caution": "The crystal's structure or ground state is in some doubt; see the notes after the results.", "structure": {"cell": {"a": 9.614, "c": 19.732}, "sites": [["Sr", "6c", 0, 0, 0.2832], ["In", "6c", 0, 0, 0.1018], ["In", "9d", 0.5, 0, 0.5], ["In", "18f", 0.2963, 0, 0], ["In", "18h", 0.1208, 0.8792, 0.4438]], "relaxed_in": "r²SCAN", "starting_structure": "a calculated one from the Alexandria database"}, "values": {"filled_shells": {"In 5s": {"electrons_per_atom": 1.2, "centre_eV": -5.12, "lower_mark_eV": -8.3, "upper_mark_eV": -1.5}, "In 5p": {"electrons_per_atom": 1.9, "centre_eV": -3.03, "lower_mark_eV": -7.3, "upper_mark_eV": -0.5}}, "states_at_the_fermi_level_per_eV_per_atom": 0.38, "mean_states_per_eV_per_atom_in_ranges_from_the_fermi_level": {"−1.5 to 0 eV": 0.47, "−0.3 to 0 eV": 0.4, "0 to 0.3 eV": 0.41, "0 to 1.5 eV": 0.45}, "shares_at_the_fermi_level_percent": {"In 5p": 69, "In 5s": 20, "Sr 4d": 8, "the rest": 3}, "states_at_the_fermi_level_per_eV_per_atom_of_its_element": {"Sr 4d": 0.28, "In 5s": 0.085, "In 5p": 0.29}}, "ground_state": {"method": "r²SCAN", "program": "our DFT code", "energy_above_hull_meV_per_atom": 40, "magnetic_order": "none"}, "notes_on_the_results": {"notes": ["Within 1.5 eV of the Fermi level the density of states, per eV and atom and averaged over about 0.1 eV, is highest (0.55) at −1.20 eV. Within 1.5 eV of the Fermi level it is lowest (0.37) at −0.05 eV.", "The remaining notes are on the crystal's structure and ground state.", "The crystal's relaxation moved far from the starting structure."]}, "run_times": {"this_property": ["Our DFT code, r²SCAN single point with density of states, 2 runs (19 atoms, 5×5×5 k-mesh, 9×9×9 k-mesh for the density of states): 39 to 55 s each on 16 vCPUs.", "Of these, the runs added for the analysis of the shells (methods run: r²SCAN) used 10 vCPU-minutes.", "Of these, the runs added for the analysis of the Fermi level (methods run: r²SCAN) used 15 vCPU-minutes.", "A calculation may also rest on runs that weren't added for it."]}}